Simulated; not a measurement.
{"formula": "C5H7NO", "space_group": "P2_1/c", "property": "band gap", "method": {"name": "HSE06, without phonons or spin–orbit coupling, but for the values that name the coupling", "program": "dft", "known_error": "In our tests on crystals of molecules or rare-gas atoms, HSE06's gap was 2 to 4.6 eV narrower than our G₀W₀'s and 3.8 narrower than one measured band gap, though 0.3 above one edge of absorption."}, "notes": ["Coordinates of k are in the reciprocal axes of the conventional cell."], "structure": {"cell": {"a": 5.563, "b": 12.045, "c": 7.143, "beta": 101.18}, "sites": [["C", "4e", 0.0147, 0.1311, 0.2486], ["C", "4e", 0.0467, 0.2468, 0.2702], ["C", "4e", 0.2413, 0.0719, 0.356], ["C", "4e", 0.2768, 0.2303, 0.8765], ["C", "4e", 0.4207, 0.1652, 0.4311], ["H", "4e", 0.0883, 0.6916, 0.7892], ["H", "4e", 0.1924, 0.0224, 0.4717], ["H", "4e", 0.2735, 0.061, 0.8881], ["H", "4e", 0.3107, 0.0145, 0.2604], ["H", "4e", 0.4177, 0.6643, 0.1351], ["H", "4e", 0.4854, 0.1618, 0.5855], ["H", "4e", 0.4551, 0.6253, 0.492], ["O", "4e", 0.1685, 0.5803, 0.3407], ["N", "4e", 0.3732, 0.1319, 0.9252]], "relaxed_in": "r²SCAN+rVV10", "starting_structure": "a measured one from the Crystallography Open Database"}, "values": {"band_gap_eV": 4.37, "gap_type": "direct", "valence_top_at": "zone-boundary point k = (0.5, 0, 0)", "conduction_bottom_at": "zone-boundary point k = (0.5, 0, 0)", "least_direct_gap_eV": 4.37, "band_gap_with_spin_orbit_eV": 4.37}, "ground_state": {"method": "r²SCAN+rVV10", "program": "dft", "energy_above_hull_meV_per_atom": 124, "band_gap_eV": 3.58, "magnetic_order": "none"}, "notes_on_the_results": {"notes": ["Spin–orbit coupling doesn't change the gap in r²SCAN on this structure, and so is taken not to change HSE06's."]}, "run_times": {"this_property": ["HSE06 single point with band energies (56 atoms, 12 k-points, bands at 7 k-points): 47 s on 16 vCPUs (Intel Xeon).", "r²SCAN single point, 2 runs (56 atoms): 8 s (24 k-points) and 29 s (80 k-points) on 16 vCPUs (Intel Xeon).", "r²SCAN single point with band energies, 3 runs (56 atoms, 24 k-points): from 9 s (bands at 10 k-points) to 32 s (bands at 80 k-points) on 16 vCPUs (Intel Xeon), summing to 57 s.", "r²SCAN+SOC single point with band energies (56 atoms, 24 k-points, with a search for the band edges over many further k-points): 30 s on 16 vCPUs (Intel Xeon).", "Together these used 46 vCPU-minutes.", "Of these, the runs added for a study of the band edges with spin–orbit coupling (methods run: r²SCAN, r²SCAN+SOC) used 33 vCPU-minutes.", "A calculation may also rest on runs that weren't added for it."]}}